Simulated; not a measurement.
{"formula": "Ca3Zn3Ga8", "space_group": "Immm", "property": "plasma frequency and Fermi velocity", "method": {"name": "r²SCAN", "program": "The DFT code and BoltzTraP2 26.3.1", "known_error": "In our tests on 28 metals, its plasma frequencies missed the measured ones by 13% in the median and were mostly too high, most of all in the magnets Fe and FeSn, at 1.7 and 2.6 times the measured."}, "notes": ["BoltzTraP2 interpolated the bands from 2392 irreducible k-points. The sums over the Fermi surface are at 300 K, without spin–orbit coupling. The plasma frequency is Drude's, unscreened. All electrons are taken to have one mean free path λ, which isn't calculated. Correlations that make electrons heavier are left out."], "values": {"plasma_frequency_eV": 4.24, "rms_fermi_velocity_1e5_m_per_s": 7.1, "resistivity_times_mean_free_path_1e-16_ohm_m2": 20.8, "lowest_plasma_frequency_eV": 3.41, "highest_plasma_frequency_eV": 4.78, "resistivity_times_mean_free_path_along_best_axis_1e-16_ohm_m2": 18.1, "resistivity_times_mean_free_path_along_worst_axis_1e-16_ohm_m2": 29.2}, "structure": {"cell": {"a": 4.292, "b": 9.635, "c": 12.728}, "sites": [["Ca", "2a", 0, 0, 0], ["Ca", "4i", 0, 0, 0.3019], ["Zn", "2d", 0.5, 0, 0.5], ["Zn", "4h", 0, 0.188, 0.5], ["Ga", "8l", 0, 0.2828, 0.1432], ["Ga", "8l", 0, 0.3667, 0.3447]], "relaxed_in": "r²SCAN", "starting_structure": "a calculated one from the Alexandria database"}, "ground_state": {"method": "r²SCAN", "program": "dft", "energy_above_hull_meV_per_atom": 46, "magnetic_order": "none"}, "notes_on_the_results": {"notes": ["The plasma frequency is 4.78 eV along c, 4.42 along a and 3.41 along b, with a root mean square of 4.24. On their own k-mesh, these sums have 0.26 states per eV and atom at the Fermi level.", "The resistivity times λ is 18.1 × 10⁻¹⁶ Ω m² along c, 18.4 along a and 29.2 along b, with a harmonic mean of 20.8."]}, "run_times": {"this_property": ["r²SCAN single point with band energies, 10 runs (14 atoms, 160 k-points): from 8 s (bands at 54 k-points) to 57 s (bands at 1,196 k-points) on 16 vCPUs (AMD EPYC), summing to 5.5 min.", "BoltzTraP2, band interpolation and Boltzmann transport, 5 runs (14 atoms, 7 bands): from 6 s (54 irreducible k-points) to 47 s (2,392 irreducible k-points) on 4 vCPUs (AMD EPYC), summing to 94 s.", "Together these used 94 vCPU-minutes."]}}